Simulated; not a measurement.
{"formula": "Ta2Co2Zn", "space_group": "P4/mbm", "property": "orbital make-up of the electronic states", "method": {"name": "r²SCAN, with Löwdin's projections of the states", "program": "our DFT code", "known_error": "In our tests on 61 crystals, our DFT code and VASP agreed within 0.05 eV on a centre and 1 point on a share nine times in ten, but another choice of orbitals often changes a share by 10 to 60% of itself, and typically moves a centre by 0.1 eV, or by 0.3 for an early metal's d and 0.7 for a metal's p."}, "notes": ["Our DFT code projects the states on free atoms' orbitals, made orthogonal by Löwdin's method, and our own script averages over energy, so counts and shares are approximate.", "A shell's centre is the mean energy of the middle 80% of its filled states, over all its element's atoms, and its marks are the means around their 10% and 90% points. Its count includes its share of the bonds, so a formally empty shell has one too.", "In our tests against measurement (in arXiv:1505.05245 and arXiv:2007.11150), r²SCAN put the d states of Zn and Cd 1.6 to 3.2 eV too high.", "Energies are from the Fermi level, and states are counted down to −12 eV, or −17 for Ta 5d and Zn 3d. A shell may have gaps between its marks, so its centre is a mean and needn't be a level. Weight in a distant band can pull a mark far out, and the centre too.", "Densities of states are of both spins, and are converged to about 5%, except beside narrow peaks and in dips. Those at the Fermi level are averaged over about 0.1 eV, so beside a steep edge they take in its tail.", "The rest of the states lies in shells that aren't named, such as most elements' outer s, or in no orbital, as between the atoms. Most metals' empty p shells aren't projected on, so their neighbours' counts and shares take in part of that weight.", "These states are calculated without spin–orbit coupling, which would split Ta 5d.", "The remaining notes are on the crystal's structure and ground state.", "r²SCAN puts the magnetic metals Cr, Fe and Co too low in energy beside many of their compounds, so one that has been made can seem unstable, most of all where that element is among its competing phases.", "r²SCAN can give a metal moments that are too large, or that the real one lacks, and can choose the wrong order."], "structure": {"cell": {"a": 6.897, "c": 2.988}, "sites": [["Ta", "4g", 0.1695, 0.6695, 0], ["Co", "4h", 0.371, 0.871, 0.5], ["Zn", "2b", 0, 0, 0.5]], "relaxed_in": "r²SCAN", "starting_structure": "a calculated one from the Alexandria database"}, "values": {"filled_shells": {"Ta 5d": {"electrons_per_atom": 4.3, "centre_eV": -2.78, "lower_mark_eV": -5.2, "upper_mark_eV": -0.6}, "Co 3d": {"electrons_per_atom": 7.9, "centre_eV": -2.29, "lower_mark_eV": -4.0, "upper_mark_eV": -0.9}, "Zn 3d": {"electrons_per_atom": 9.9, "centre_eV": -7.25, "lower_mark_eV": -7.4, "upper_mark_eV": -6.9}}, "states_at_the_fermi_level_per_eV_per_atom": 0.35, "mean_states_per_eV_per_atom_in_ranges_from_the_fermi_level": {"−1.5 to 0 eV": 0.92, "−0.3 to 0 eV": 0.49, "0 to 0.3 eV": 0.32, "0 to 1.5 eV": 0.57}, "shares_at_the_fermi_level_percent": {"Ta 5d": 41, "Co 3d": 39, "Zn 3d": 1, "the rest": 20}, "states_at_the_fermi_level_per_eV_per_atom_of_its_element": {"Ta 5d": 0.36, "Co 3d": 0.34, "Zn 3d": 0.01}}, "ground_state": {"method": "r²SCAN", "program": "our DFT code", "energy_above_hull_meV_per_atom": 107, "magnetic_order": "antiferromagnetic"}, "notes_on_the_results": {"notes": ["Within 1.5 eV of the Fermi level the density of states, per eV and atom and averaged over about 0.1 eV, is highest (1.71) at the lower end of that range. Within 1.5 eV of the Fermi level it is lowest (0.30) at +0.10 eV."]}, "run_times": {"this_property": ["Our DFT code, r²SCAN single point with density of states (10 atoms, 300 k-points, 2,200-point k-mesh for the density of states, spin-polarised): 47 s on 16 vCPUs (AMD EPYC)."]}}